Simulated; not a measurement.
{"formula": "Na2LiVS4", "space_group": "Pmn2_1", "property": "relaxed structure and formation energy", "method": {"name": "r²SCAN", "program": "dft", "known_error": "On compounds other than oxides and halides in our tests, it missed measured formation enthalpies by 0.06 eV per atom and volumes by 1.6% on average. Its competing phases and elements may have used any of our builds. Put on one zero, their energies agreed within 0.13 meV per atom in nine of ten, but about one magnetic run in fifty ended in another state."}, "notes": ["A learned potential took the relaxation's first steps, and DFT finished it. No distortion of lower symmetry was looked for, except any that an order of spins or orbitals brings, so the crystal may be unstable against one.", "The hull is built from a list of measured and predicted phases of these elements, in the same method. Most of those were relaxed by a learned potential and then loosely by DFT, which in a few left the potential's cell as it was.", "In our tests the cohesive energies of 22 transition metals missed by 0.4 eV per atom on average, and a compound carries its elements' errors in proportion.", "A label such as S1 counts that element's sites, in the structure's order.", "The formation energy is relative to bcc Na, bcc Li, bcc V and orthorhombic S₈.", "Our list of phases has no other structure of this formula, so none was compared.", "The gap in r²SCAN is typically 20 to 30% too narrow, by our tests."], "values": {"formation_energy_eV_per_atom": -1.22, "energy_above_hull_meV_per_atom": 33, "cohesive_energy_eV_per_atom": 3.75, "band_gap_eV": 1.48, "gap_is_direct": true, "least_direct_gap_eV": 1.48, "density_g_per_cm3": 2.14, "volume_Å3_per_atom": 22.56, "magnetic_order": "none", "dimensions_of_bonding": 3, "is_polar": true, "nearest_neighbours_Å": {"V–S": 2.14, "Li–S": 2.43, "Na–S": 2.84}, "neighbours": {"Na": "6 S at 2.84 to 3.09 Å [NaS₆ trigonal prism]", "Li": "4 S (1 at 2.43, 2 at 2.45 and 1 at 2.54 Å) [LiS₄, with angles of 96, 104, 110 and 126°]", "V": "4 S (2 at 2.14, 1 at 2.15 and 1 at 2.17 Å) [VS₄ tetrahedron]", "S1": "1 V at 2.17 Å, 1 Li at 2.54 Å and 4 Na (2 at 2.92 and 2 at 3.09 Å)", "S2": "1 V at 2.15 Å, 1 Li at 2.43 Å and 4 Na (2 at 2.92 and 2 at 3.01 Å)", "S3": "1 V at 2.14 Å, 1 Li at 2.45 Å and 2 Na at 2.84 and 2.90 Å"}, "shortest_distances_of_other_pairs_Å": {"Na–V": 3.4, "Na–Li": 3.49, "Na–Na": 3.93, "Li–V": 3.94}, "lowest_mixture_of_other_formulas": [{"formula": "Na3VS4", "space_group": "P-42_1c", "share_of_atoms": 0.667, "formation_energy_eV_per_atom": -1.249, "structure_is_from": "the Materials Project"}, {"formula": "Li3VS4", "space_group": "P-43m", "share_of_atoms": 0.333, "formation_energy_eV_per_atom": -1.26, "structure_is_from": "the Materials Project"}], "energy_above_that_mixture_meV_per_atom": 33}, "structure": {"cell": {"a": 7.885, "b": 6.577, "c": 6.96}, "sites": [["Na", "4b", 0.2489, 0.2024, 0], ["Li", "2a", 0, 0.7702, 0.0693], ["V", "2a", 0, 0.2098, 0.5732], ["S", "2a", 0, 0.0794, 0.2876], ["S", "2a", 0, 0.9575, 0.7691], ["S", "4b", 0.2227, 0.3878, 0.6231]], "relaxed_in": "r²SCAN", "before_relaxation": {"source": "a calculated one from the Alexandria database", "space_group": "Pmn2_1", "cell": {"a": 7.936, "b": 6.66, "c": 7.003}, "sites": [["Na", "4b", 0.2492, 0.2044, 0], ["Li", "2a", 0, 0.7735, 0.069], ["V", "2a", 0, 0.2076, 0.5716], ["S", "2a", 0, 0.0771, 0.2863], ["S", "2a", 0, 0.9579, 0.7686], ["S", "4b", 0.2228, 0.385, 0.62]]}}, "notes_on_the_results": {"notes": ["Through its 6 S, Na shares edges with 4 Na, 2 Li and 2 V, and corners with 6 Na (Na–S–Na 132 to 168°), 2 Li and 2 V. Through its 4 S, Li shares edges with 4 Na, and corners with 4 Na and 4 V. Through its 4 S, V shares edges with 4 Na, and corners with 4 Na and 4 Li.", "No moments survive from a start with parallel spins.", "The band gap is direct, at Γ."]}, "run_times": {"relaxation_and_ground_state": ["The learned potential PET-OMat, first guess at the structure, which DFT may not use (16 atoms): 11 s on 4 vCPUs (AMD EPYC).", "r²SCAN single point, 2 runs (16 atoms): 44 s (120 k-points) and 47 s (36 k-points, spin-polarised) on 4 vCPUs (Intel Xeon).", "r²SCAN relaxation (16 atoms, 36 k-points, 5 steps): 13 s on 16 vCPUs (Intel Xeon).", "r²SCAN single point with band energies (16 atoms, 36 k-points, bands at 66 k-points): 17 s on 16 vCPUs (Intel Xeon).", "r²SCAN single point with band energies (16 atoms, 36 k-points, bands at 4 k-points): 19 s on 4 vCPUs (Intel Xeon).", "Together these used 16 vCPU-minutes."]}}